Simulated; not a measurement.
{"material": "amorphous Nb₀.₉Hf₀.₁O₂.₄₅ on monolayer WS₂", "family": "amorphous insulators on monolayer channels", "design": {"channel": "WS2", "host": "Nb", "guest": "Hf", "share": 0.1, "nitrogen": 0}, "what": "one cell of amorphous Nb₀.₉Hf₀.₁O₂.₄₅", "formula": "Hf3Nb26O71", "method": "Quenched from the melt with the learned potential PET-MAD, which also gave the vibrations, and relaxed with its cell in r²SCAN (our DFT code). The gap with vibrations is from one snapshot, so its difference from the gap at rest is noisy. A gap is at Γ. It passes over one filled level for every 20 anions, and up to as many empty ones that are spread over fewer than ten atoms. The number of empty levels that are passed over is 0 in r²SCAN, 0 in HSE06, and in dielectric-dependent PBE0 0 at rest and 1 in the snapshot. So those four gaps may not all end on the same level. With no empty level passed over in each, and the same filled ones, the gaps would be 3.48, 4.50, 5.16 and 4.77 eV. Our DFT code is version 0.2.0, and VASP is version 6.6.1, in our patched build r10. PET-MAD gives forces in two ways, as the gradient of its energy and by a quicker direct prediction, which needn't agree with it. This cell was quenched with the gradient, and the glasses in the method's own check against measurements with the direct forces. The optical permittivity is from r²SCAN in VASP.", "check_against_measurements": {"summary": "This method failed its check, against 20 barriers for holes by photoemission on MoS₂ and WS₂ of one or more layers. A change of insulator was 1.31 eV off (root mean square), where 0.5 was allowed and predicting no change gives 1.28. The values were 1.0 eV off, and the worst, one each of TiO₂ and ZnO, 2.5 eV. Three changes of channel on silica were 0.95 eV off, against 0.57. Six conduction edges by internal photoemission were from 0.4 eV too low to 1.4 eV too high. These figures are from before hydrogen was tethered to the anions in the melt. The channel's gap, which the barrier for electrons subtracts, is unchecked, as are the density, the permittivity and the bonds.", "properties": {}}, "caveats": ["By our own rule, a cell is partly crystallised if its cations' strongest Bragg peak is over half a perfect crystal's. Glassy ones have 0.15 to 0.4 of it, and some lie between.", "The hybrid's gaps of these glasses can miss those of real films by about 2 eV either way. Silica's is 9.9 eV against a measured 8.9 (Afanas'ev and Stesmans, 2000)."], "quench_ps": 13.8, "partly_crystallised": false, "density_g_cm3": 4.265, "optical_permittivity_zz": 4.194, "gap_ev": {"r2scan": 3.48, "hse06": 4.497, "dielectric_dependent_pbe0": 5.156, "dielectric_dependent_pbe0_with_vibrations": 4.963}, "cations": {"Hf": {"anions_around": 6.0, "median_bond_angstrom": 2.108}, "Nb": {"anions_around": 5.308, "median_bond_angstrom": 1.944}}, "largest_force_left_ev_angstrom": 0.028, "structure_from_learned_potential": {"lattice_angstrom": [[11.774, 0.0, 0.0], [0.0, 11.774, 0.0], [0.0, 0.0, 11.774]], "sites_fractional": [["Hf", 0.3872, 0.8426, 0.5967], ["Nb", 0.6215, 0.2456, 0.336], ["Hf", 0.5832, 0.6297, 0.1042], ["Nb", 0.8286, 0.0714, 0.6845], ["Nb", 0.0937, 0.4737, 0.4926], ["O", 0.8644, 0.7412, 0.866], ["O", 0.4401, 0.8857, 0.2484], ["Nb", 0.8774, 0.046, 0.103], ["O", 0.8781, 0.6603, 0.117], ["O", 0.9072, 0.9208, 0.713], ["O", 0.7795, 0.6173, 0.4086], ["O", 0.5208, 0.5437, 0.8594], ["O", 0.4449, 0.4497, 0.638], ["Nb", 0.2363, 0.842, 0.8402], ["O", 0.2354, 0.1825, 0.9943], ["O", 0.2069, 0.8198, 0.287], ["O", 0.7104, 0.0926, 0.5853], ["O", 0.4454, 0.1675, 0.0885], ["O", 0.0917, 0.3359, 0.5798], ["O", 0.8078, 0.7348, 0.605], ["O", 0.6345, 0.7565, 0.7759], ["O", 0.6277, 0.8284, 0.4151], ["Nb", 0.4176, 0.4682, 0.2465], ["O", 0.5335, 0.272, 0.4885], ["Nb", 0.5414, 0.0012, 0.7686], ["O", 0.2799, 0.0786, 0.2437], ["Nb", 0.7834, 0.8014, 0.7472], ["Nb", 0.3926, 0.5769, 0.5405], ["O", 0.9685, 0.5584, 0.9578], ["O", 0.5413, 0.7388, 0.9881], ["O", 0.645, 0.1838, 0.1842], ["O", 0.1117, 0.9775, 0.7906], ["O", 0.8954, 0.1874, 0.1692], ["O", 0.9935, 0.1871, 0.3785], ["O", 0.102, 0.7682, 0.8903], ["Nb", 0.1374, 0.0794, 0.9142], ["Nb", 0.8341, 0.7982, 0.1998], ["O", 0.7888, 0.4664, 0.7824], ["O", 0.8077, 0.9781, 0.4275], ["O", 0.6262, 0.3156, 0.7178], ["Nb", 0.8606, 0.4842, 0.0553], ["O", 0.9244, 0.8575, 0.0631], ["O", 0.125, 0.2474, 0.1744], ["O", 0.0167, 0.7815, 0.5618], ["O", 0.5325, 0.6088, 0.2747], ["Nb", 0.9209, 0.6874, 0.484], ["Nb", 0.6503, 0.9785, 0.4712], ["Nb", 0.4932, 0.685, 0.8394], ["O", 0.9286, 0.4227, 0.1846], ["O", 0.4284, 0.6883, 0.6766], ["Nb", 0.3, 0.1971, 0.1392], ["O", 0.3935, 0.487, 0.409], ["O", 0.4528, 0.5214, 0.1017], ["Nb", 0.6342, 0.6705, 0.387], ["O", 0.7574, 0.0886, 0.0063], ["O", 0.4107, 0.9067, 0.7703], ["O", 0.007, 0.0643, 0.9966], ["O", 0.1221, 0.2018, 0.8031], ["O", 0.5483, 0.3764, 0.2746], ["Nb", 0.1572, 0.6736, 0.2575], ["Nb", 0.3204, 0.9346, 0.3154], ["O", 0.8398, 0.3523, 0.9726], ["O", 0.2464, 0.9582, 0.9517], ["O", 0.3277, 0.3382, 0.2081], ["O", 0.6912, 0.7293, 0.2117], ["O", 0.5507, 0.0404, 0.9227], ["Nb", 0.6062, 0.1565, 0.0307], ["O", 0.2745, 0.5775, 0.2436], ["Nb", 0.0041, 0.2899, 0.252], ["O", 0.327, 0.264, 0.6594], ["O", 0.9522, 0.077, 0.5837], ["O", 0.7075, 0.5249, 0.0643], ["O", 0.179, 0.0812, 0.6002], ["O", 0.5589, 0.6073, 0.5055], ["O", 0.771, 0.9463, 0.1815], ["O", 0.5487, 0.929, 0.5995], ["O", 0.9612, 0.543, 0.5495], ["O", 0.225, 0.8433, 0.6699], ["O", 0.0818, 0.9557, 0.4485], ["Nb", 0.7491, 0.3348, 0.8289], ["Nb", 0.4934, 0.2994, 0.6347], ["Hf", 0.0699, 0.9364, 0.6239], ["O", 0.2252, 0.5358, 0.5519], ["O", 0.975, 0.9946, 0.2415], ["O", 0.9097, 0.7817, 0.3393], ["O", 0.5814, 0.0795, 0.3798], ["O", 0.0973, 0.6891, 0.1137], ["O", 0.8376, 0.2045, 0.7706], ["O", 0.0643, 0.622, 0.3813], ["Nb", 0.9825, 0.7174, 0.9886], ["Nb", 0.1783, 0.2223, 0.656], ["O", 0.6253, 0.283, 0.9466], ["Nb", 0.9603, 0.0315, 0.3916], ["O", 0.3524, 0.9528, 0.4686], ["O", 0.4976, 0.1347, 0.7107], ["O", 0.3569, 0.7218, 0.4782], ["O", 0.0856, 0.3962, 0.3547], ["O", 0.33, 0.725, 0.8808], ["O", 0.7584, 0.2804, 0.3729], ["O", 0.7124, 0.9644, 0.7652]]}, "structure_after_r2scan": {"lattice_angstrom": [[11.419, 0.149, 0.191], [0.149, 11.666, -0.045], [0.191, -0.045, 11.95]], "sites_fractional": [["Hf", 0.405, 0.8482, 0.5931], ["Nb", 0.6353, 0.2649, 0.3291], ["Hf", 0.5754, 0.618, 0.1023], ["Nb", 0.8399, 0.0792, 0.6807], ["Nb", 0.0812, 0.4757, 0.5089], ["O", 0.8666, 0.7347, 0.8564], ["O", 0.4298, 0.8938, 0.2501], ["Nb", 0.8739, 0.0332, 0.1086], ["O", 0.8601, 0.6483, 0.0852], ["O", 0.9179, 0.922, 0.7083], ["O", 0.7776, 0.6571, 0.3983], ["O", 0.5415, 0.5429, 0.8414], ["O", 0.4551, 0.4569, 0.6337], ["Nb", 0.2406, 0.8458, 0.8302], ["O", 0.2115, 0.1791, 0.0169], ["O", 0.206, 0.8063, 0.2874], ["O", 0.728, 0.0974, 0.5763], ["O", 0.4289, 0.1577, 0.0975], ["O", 0.0959, 0.3363, 0.5917], ["O", 0.8076, 0.7395, 0.6093], ["O", 0.6274, 0.7931, 0.7823], ["O", 0.5996, 0.8379, 0.4142], ["Nb", 0.3959, 0.4735, 0.2485], ["O", 0.5662, 0.2824, 0.4917], ["Nb", 0.5473, 0.0035, 0.7733], ["O", 0.2626, 0.0752, 0.2592], ["Nb", 0.7908, 0.8117, 0.7459], ["Nb", 0.3843, 0.5808, 0.5413], ["O", 0.9885, 0.5439, 0.9483], ["O", 0.5383, 0.7262, 0.9861], ["O", 0.6348, 0.1947, 0.1833], ["O", 0.1183, 0.9824, 0.7848], ["O", 0.8849, 0.1734, 0.173], ["O", 0.9642, 0.1705, 0.3784], ["O", 0.1044, 0.7668, 0.8787], ["Nb", 0.1347, 0.0797, 0.9163], ["Nb", 0.836, 0.7802, 0.1878], ["O", 0.7909, 0.473, 0.856], ["O", 0.824, 0.9465, 0.433], ["O", 0.6483, 0.3347, 0.7192], ["Nb", 0.8554, 0.4675, 0.0294], ["O", 0.9145, 0.8491, 0.0576], ["O", 0.1069, 0.2526, 0.2026], ["O", 0.0076, 0.8075, 0.5298], ["O", 0.506, 0.6196, 0.2678], ["Nb", 0.9208, 0.6926, 0.4752], ["Nb", 0.663, 0.9815, 0.4685], ["Nb", 0.5031, 0.6855, 0.8331], ["O", 0.9252, 0.4208, 0.1647], ["O", 0.4428, 0.6918, 0.6693], ["Nb", 0.2772, 0.1941, 0.1584], ["O", 0.3764, 0.4923, 0.4108], ["O", 0.4417, 0.5097, 0.102], ["Nb", 0.6151, 0.6831, 0.3731], ["O", 0.7387, 0.0629, 0.0243], ["O", 0.4035, 0.9198, 0.7606], ["O", 0.9935, 0.0565, 0.9874], ["O", 0.1395, 0.2065, 0.8101], ["O", 0.543, 0.3871, 0.2838], ["Nb", 0.129, 0.6779, 0.2549], ["Nb", 0.308, 0.9322, 0.3305], ["O", 0.8412, 0.3131, 0.9848], ["O", 0.2457, 0.9576, 0.948], ["O", 0.3198, 0.332, 0.2261], ["O", 0.6828, 0.7187, 0.2048], ["O", 0.538, 0.0333, 0.9264], ["Nb", 0.5904, 0.1476, 0.0379], ["O", 0.2449, 0.5662, 0.2411], ["Nb", 0.9681, 0.2976, 0.2659], ["O", 0.3464, 0.267, 0.6564], ["O", 0.9691, 0.0773, 0.5808], ["O", 0.6989, 0.4993, 0.0707], ["O", 0.1979, 0.0847, 0.6058], ["O", 0.5599, 0.5989, 0.4866], ["O", 0.7761, 0.9319, 0.2043], ["O", 0.5654, 0.9385, 0.6033], ["O", 0.9497, 0.5557, 0.5669], ["O", 0.231, 0.8375, 0.6614], ["O", 0.1201, 0.9687, 0.4393], ["Nb", 0.7475, 0.3278, 0.8479], ["Nb", 0.5151, 0.3089, 0.6353], ["Hf", 0.0869, 0.9413, 0.616], ["O", 0.2175, 0.5407, 0.5675], ["O", 0.9932, 0.9857, 0.2344], ["O", 0.9505, 0.7529, 0.3], ["O", 0.6123, 0.0938, 0.3791], ["O", 0.0879, 0.6926, 0.1061], ["O", 0.849, 0.211, 0.771], ["O", 0.067, 0.6136, 0.4003], ["Nb", 0.9864, 0.7017, 0.9736], ["Nb", 0.1938, 0.2264, 0.663], ["O", 0.6161, 0.2689, 0.9437], ["Nb", 0.9763, 0.015, 0.3834], ["O", 0.3671, 0.9597, 0.4712], ["O", 0.5236, 0.1455, 0.7202], ["O", 0.3607, 0.7275, 0.4771], ["O", 0.0364, 0.3936, 0.38], ["O", 0.3349, 0.7237, 0.8699], ["O", 0.7813, 0.3138, 0.3355], ["O", 0.7238, 0.982, 0.7683]]}, "run_times": ["r²SCAN and HSE06 on the channel in our DFT code, 2 runs (3 to 12 atoms): 22 to 28 s each on 16 vCPUs (AMD EPYC, Intel Xeon).", "melt and quench of the film with PET-MAD, 16 runs (119 atoms): 1,902 to 2,332 s each on 4 vCPUs (AMD EPYC).", "relaxation of the sheet on the film with PET-MAD and D3, 16 runs (155 atoms): 352 to 698 s each on 4 vCPUs (AMD EPYC).", "r²SCAN+rVV10 relaxation of the stack in our DFT code, 16 runs (155 atoms): 66 to 136 s each on 16 vCPUs (AMD EPYC).", "melt, quench and vibrations of the glass with PET-MAD, on its energy's gradient, 6 runs (100 atoms): 2,597 to 3,628 s each on 4 vCPUs (AMD EPYC, Intel Xeon).", "r²SCAN relaxation of the glass in our DFT code, 6 runs (100 atoms): 145 to 1,783 s each on 16 vCPUs (AMD EPYC, Intel Xeon).", "levels of the glass in our DFT code, once with HSE06 and twice with dielectric-dependent PBE0, 6 runs (100 atoms): 257 to 800 s each on 16 vCPUs (AMD EPYC, Intel Xeon)."]}